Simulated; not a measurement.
{"formula": "Fe2NiRuP2", "space_group": "Pmc2_1", "property": "orbital make-up of the electronic states", "method": {"name": "r²SCAN, with Löwdin's projections of the states", "program": "our DFT code", "known_error": "In our tests on 61 crystals, our DFT code and VASP agreed within 0.05 eV on a centre and 1 point on a share nine times in ten, but another choice of orbitals often changes a share by 10 to 60% of itself, and typically moves a centre by 0.1 eV, or by 0.3 for an early metal's d and 0.7 for a metal's p."}, "notes": ["Our DFT code projects the states on free atoms' orbitals, made orthogonal by Löwdin's method, and our own script averages over energy, so counts and shares are approximate.", "A shell's centre is the mean energy of the middle 80% of its filled states, over all its element's atoms, and its marks are the means around their 10% and 90% points. Its count includes its share of the bonds, so a formally empty shell has one too.", "Energies are from the Fermi level, and states are counted down to −12 eV, or −17 for P 3p. A shell may have gaps between its marks, so its centre is a mean and needn't be a level. Weight in a distant band can pull a mark far out, and the centre too.", "Densities of states are of both spins, and are converged to about 5%, except beside narrow peaks and in dips. Those at the Fermi level are averaged over about 0.1 eV, so beside a steep edge they take in its tail.", "The rest of the states lies in shells that aren't named, such as most elements' outer s, or in no orbital, as between the atoms. Most metals' empty p shells aren't projected on, so their neighbours' counts and shares take in part of that weight.", "The remaining notes are on the crystal's structure and ground state.", "r²SCAN puts the magnetic metals Cr, Fe and Co too low in energy beside many of their compounds, so one that has been made can seem unstable, most of all where that element is among its competing phases.", "r²SCAN can give a metal moments that are too large, or that the real one lacks, and can choose the wrong order."], "structure": {"cell": {"a": 3.569, "b": 6.604, "c": 5.783}, "sites": [["Fe", "2a", 0, 0.0739, 0], ["Fe", "2b", 0.5, 0.1815, 0.335], ["Ni", "2a", 0, 0.3194, 0.6068], ["Ru", "2b", 0.5, 0.408, 0.9427], ["P", "2a", 0, 0.3612, 0.2224], ["P", "2b", 0.5, 0.1254, 0.7081]], "relaxed_in": "r²SCAN", "starting_structure": "a calculated one from the Open Quantum Materials Database"}, "values": {"filled_shells": {"Fe 3d": {"electrons_per_atom": 6.9, "centre_eV": -2.6, "lower_mark_eV": -5.3, "upper_mark_eV": -0.8}, "Ni 3d": {"electrons_per_atom": 8.8, "centre_eV": -2.86, "lower_mark_eV": -5.2, "upper_mark_eV": -1.2}, "Ru 4d": {"electrons_per_atom": 7.4, "centre_eV": -2.98, "lower_mark_eV": -6.3, "upper_mark_eV": -0.7}, "P 3p": {"electrons_per_atom": 3.7, "centre_eV": -5.99, "lower_mark_eV": -7.9, "upper_mark_eV": -3.0}}, "states_at_the_fermi_level_per_eV_per_atom": 0.4, "mean_states_per_eV_per_atom_in_ranges_from_the_fermi_level": {"−1.5 to 0 eV": 0.85, "−0.3 to 0 eV": 0.41, "0 to 0.3 eV": 0.41, "0 to 1.5 eV": 0.61}, "shares_at_the_fermi_level_percent": {"Fe 3d": 41, "Ru 4d": 31, "Ni 3d": 12, "P 3p": 9, "the rest": 7}, "states_at_the_fermi_level_per_eV_per_atom_of_its_element": {"Fe 3d": 0.5, "Ni 3d": 0.28, "Ru 4d": 0.75, "P 3p": 0.11}}, "ground_state": {"method": "r²SCAN", "program": "our DFT code", "energy_above_hull_meV_per_atom": 22, "magnetic_order": "ferromagnetic"}, "notes_on_the_results": {"notes": ["Within 1.5 eV of the Fermi level the density of states, per eV and atom and averaged over about 0.1 eV, is highest (1.26) at −0.95 eV. Within 1.5 eV of the Fermi level it is lowest (0.40) at the Fermi level."]}, "run_times": {"this_property": ["Our DFT code, r²SCAN single point with density of states (12 atoms, 360 k-points, 2,160-point k-mesh for the density of states, spin-polarised): 2.6 min on 16 vCPUs (AMD EPYC)."]}}